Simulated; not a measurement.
{"formula": "Na2NpTaN4", "space_group": "P2/m", "property": "refractive index and optical absorption", "method": {"name": "r²SCAN by independent particles, moved to HSE06's gap, without excitons, local fields, phonons or spin–orbit coupling", "program": "dft", "known_error": "We have no test on magnets, and in our tests on 54 other crystals with direct gaps over 1.2 eV, it missed the refractive index measured below the gap by 3% on average."}, "notes": ["Spin–orbit coupling, which is left out, splits a partly filled f shell, and may change the gap and this spectrum markedly.", "The onsets share the error of HSE06's gap. We have no test on such magnets, and in our tests on four magnetic dioxides of actinides HSE06 missed the measured gap by 0.3 eV on average.", "The remaining notes are on the crystal's structure and ground state.", "A partly filled 5f shell has several states in r²SCAN, and a calculation can end in one that is up to 0.1 eV per atom above the lowest, with another gap and another ranking of the magnetic orders.", "The ground state's moments on neptunium are the spins alone, without the orbital moments that spin–orbit coupling brings. The real moments on neptunium, and their order, may be quite different, or they may vanish.", "r²SCAN puts the filled 5f levels of neptunium too high and the empty ones too low, so the real gap may be much wider than r²SCAN's.", "r²SCAN can choose the wrong magnetic order, or give one to a crystal that really has none."], "caution": "Some of these results are doubtful; see the notes after them.", "structure": {"cell": {"a": 5.693, "b": 3.286, "c": 5.933, "beta": 107.67}, "sites": [["Na", "1a", 0, 0, 0], ["Na", "1e", 0.5, 0.5, 0], ["Np", "1f", 0, 0.5, 0.5], ["Ta", "1g", 0.5, 0, 0.5], ["N", "2m", 0.2519, 0, 0.6937], ["N", "2n", 0.278, 0.5, 0.3123]], "relaxed_in": "r²SCAN", "starting_structure": "a calculated one from the Alexandria database"}, "values": {"refractive_index_at_long_wavelengths": 2.71, "electronic_permittivity": 7.32, "refractive_index_at_589_nm": 3.12, "refractive_index_at_589_nm_by_polarisation": {"nearly perpendicular to the ab plane": 2.28, "at 5° from a": 3.2, "along b": 3.7}, "birefringence_at_long_wavelengths": 0.777, "birefringence_at_589_nm": 1.421, "abbe_number": null, "onset_of_direct_absorption_at_1_per_μm_eV": 2.29, "onset_above_band_gap_eV": 0.32, "onset_of_direct_absorption_at_10_per_μm_eV": 2.35, "direct_absorption_at_589_nm_per_μm": 0, "efficiency_of_an_ideal_solar_cell_0.5_μm_thick_by_direct_absorption_percent": 14.0}, "ground_state": {"method": "r²SCAN", "program": "dft", "energy_above_hull_meV_per_atom": null, "magnetic_order": "antiferromagnetic"}, "notes_on_the_results": {"notes": ["Every transition is moved up by 1.57 eV, which makes the least direct gap 2.26 eV, as in HSE06. The band gap in HSE06 is 1.97 eV, and without phonons nothing is absorbed between the two.", "The transition across r²SCAN's least direct gap is forbidden or nearly so: its Kane energy 2|p|²/m is under 0.01 eV. The first transition at that point whose mean Kane energy is 1 eV or more lies 1.76 eV higher. But absorption is strong just above that gap, so the transition across the least direct gap doesn't describe the edge.", "Some polarisation reaches 1 per μm at 2.28 eV, and at 2.50 eV all of them do, a spread of 0.22 eV. The first polarisation lies along b and the last at 43° from a, 90° apart.", "Up to 9 eV, the mean ε₂, smoothed by 0.1 eV, has peaks of 5.5 at 2.5 eV, 2.0 at 3.2 eV, 8.3 at 5.3 eV and 5.6 at 7.3 eV.", "The mean index rises by 0.1775 from 656 to 486 nm, for an Abbe number of 12.0, which doesn't count, since the crystal absorbs at or near those wavelengths.", "Sunlight (AM1.5G) offers 15.2 mA/cm² above the band gap of 1.97 eV, of which a film 500 nm thick on a mirror, with no reflection at its front, absorbs 9.2 by direct transitions. With only the radiative loss of a perfect absorber with that gap, a film's efficiency would be 14.0%. That is as uncertain as the absorption near the edge.", "The shift exceeds the gap that it corrects, so the strength of the absorption near the edge is uncertain. Where that absorption is strong, the index is uncertain too, even at long wavelengths. In a magnet one shift for all transitions is crude, and those within an ion's own shell, which colour many such crystals, are missing. With Np, spin–orbit coupling could lower the edge by anything from almost nothing to about 1.2 eV, and no value from this spectrum is corrected for that. If p, d or f levels of Np form a band edge, spin–orbit coupling mixes them, which can brighten a weak or forbidden transition, though not one that parity forbids, and can shrink the spread between polarisations. r²SCAN misplaces the f levels of Np, so the transitions from or to them are unreliable.", "The remaining notes are on the crystal's structure and ground state.", "A run with spin–orbit coupling can settle in several states, so it was started both afresh and from the saved density of a run without the coupling. The start from the density gives the values with the coupling, since it ended 61 meV per Np atom below the fresh start, which had no gap, or one under 0.05 eV. These starts can't rule out a still lower state. Each run that read the density was on the DFT code, and its time includes a repeat of the run that saved it."]}, "run_times": {"this_property": ["HSE06 single point with band energies, 2 runs (16 atoms, 40 k-points, bands at 6 k-points, spin-polarised): 4.5 to 7.3 min each on 16 vCPUs (Intel Xeon).", "PBEsol+U single point, 2 runs (16 atoms, 18 k-points, spin-polarised): 17 to 23 s each on 4 vCPUs (Intel Xeon).", "PBEsol+U search for the lowest filling of the orbitals (16 atoms, 18 k-points, spin-polarised, light settings): 82 s on 4 vCPUs (Intel Xeon).", "r²SCAN single point with independent-particle optics, 2 runs (16 atoms, 224 k-points, spin-polarised): 66 s (1 k-point for the optics, 55 empty bands) and 24 min (81 empty bands, k·p interpolation between the k-points) on 16 vCPUs.", "Together these used 9.9 vCPU-hours."]}}